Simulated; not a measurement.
{"formula": "Sr6Pd2Cu", "space_group": "C2/m", "property": "relaxed structure and formation energy", "method": {"name": "r²SCAN+rVV10", "program": "dft", "known_error": "On layered crystals in our tests, it missed measured formation enthalpies by 0.08 eV per atom and volumes by 1.9% on average. Its competing phases and elements may have used any of our builds. Put on one zero, their energies agreed within 0.13 meV per atom in nine of ten, but about one magnetic run in fifty ended in another state."}, "notes": ["A learned potential took the relaxation's first steps, and DFT finished it. No distortion of lower symmetry was looked for, except any that an order of spins or orbitals brings, so the crystal may be unstable against one.", "The hull is built from a list of measured and predicted phases of these elements, in the same method. Most of those were relaxed by a learned potential and then loosely by DFT, which in a few left the potential's cell as it was.", "In our tests the cohesive energies of 22 transition metals missed by 0.4 eV per atom on average, and a compound carries its elements' errors in proportion.", "The states at the Fermi level are averaged over about 0.1 eV.", "A label such as Sr1 counts that element's sites, in the structure's order.", "Our list of phases has no other structure of this formula, so none was compared."], "caution": "Some of these results are doubtful; see the notes after them.", "values": {"formation_energy_eV_per_atom": -0.224, "energy_above_hull_meV_per_atom": 85, "cohesive_energy_eV_per_atom": 2.97, "band_gap_eV": 0.0, "states_at_fermi_level_per_eV_per_atom": 0.55, "unenhanced_sommerfeld_coefficient_mJ_per_K2_per_mol_of_atoms": 1.3, "density_g_per_cm3": 3.8, "volume_Å3_per_atom": 38.92, "magnetic_order": "none", "dimensions_of_bonding": 2, "is_polar": false, "nearest_neighbours_Å": {"Sr–Pd": 3.01, "Sr–Cu": 3.06}, "neighbours": {"Sr1": "2 Pd at 3.02 Å and 1 Cu at 3.06 Å", "Sr2": "3 Pd (2 at 3.03 and 1 at 3.04 Å)", "Sr3": "1 Pd at 3.01 Å and 2 Cu at 3.07 Å", "Pd": "6 Sr at 3.01 to 3.04 Å [octahedron, angles 86 to 94°]", "Cu": "6 Sr (2 at 3.06 and 4 at 3.07 Å) [octahedron, angles 87 to 93°]"}, "lowest_mixture_of_other_formulas": [{"formula": "Sr7Pd3", "space_group": "Pnma", "share_of_atoms": 0.707, "formation_energy_eV_per_atom": -0.401, "structure_is_by_analogy": true}, {"formula": "SrCu", "space_group": "P6_3/mmc", "share_of_atoms": 0.222, "formation_energy_eV_per_atom": -0.051, "structure_is_from": "the Materials Project"}, {"formula": "Sr6Pd", "space_group": "Pnma", "share_of_atoms": 0.071, "formation_energy_eV_per_atom": -0.204, "structure_is_from": "Alexandria"}], "energy_above_that_mixture_meV_per_atom": 85}, "structure": {"cell": {"a": 18.835, "b": 4.407, "c": 8.605, "beta": 101.3}, "sites": [["Sr", "4i", 0.1656, 0, 0.0918], ["Sr", "4i", 0.1699, 0, 0.5754], ["Sr", "4i", 0.4968, 0, 0.7507], ["Pd", "4i", 0.3342, 0, 0.6686], ["Cu", "2a", 0, 0, 0]], "relaxed_in": "r²SCAN+rVV10", "before_relaxation": {"source": "a calculated one from the Alexandria database", "space_group": "C2/m", "cell": {"a": 18.94, "b": 4.458, "c": 8.677, "beta": 100.7}, "sites": [["Sr", "4i", 0.1661, 0, 0.0923], ["Sr", "4i", 0.1693, 0, 0.5751], ["Sr", "4i", 0.4966, 0, 0.7506], ["Pd", "4i", 0.334, 0, 0.6688], ["Cu", "2a", 0, 0, 0]]}}, "notes_on_the_results": {"notes": ["The strongest bonds, judged by their lengths, form layers, and the shortest contact between those is Sr–Sr at 4.34 Å.", "The formation energy is relative to fcc Sr (ferromagnetic in r²SCAN+rVV10, unlike the real metal; the moments lower that metal by about 8 meV per Sr atom), fcc Pd (ferromagnetic in r²SCAN+rVV10, unlike the real metal; the moments lower that metal by about 10 meV per Pd atom) and fcc Cu.", "No lower state came from starting with parallel spins.", "The Sr–Sr contact of 4.34 Å isn't counted as a bond, but is at most 5% longer than the bonds in Sr metal, so the crystal's bonding may well be three-dimensional after all."]}, "run_times": {"relaxation_and_ground_state": ["The learned potential PET-MAD, first guess at the structure, which DFT may not use (9 atoms): 14 s on 4 vCPUs (Intel Xeon).", "r²SCAN+rVV10 single point, 2 runs (9 atoms): 15 s (96 k-points, light settings) and 44 s (36 k-points, spin-polarised) on 4 vCPUs (AMD EPYC).", "r²SCAN+rVV10 single point, 2 runs (9 atoms, 96 k-points, spin-polarised, light settings): 10 to 12 s each on 16 vCPUs (AMD EPYC).", "r²SCAN+rVV10 relaxation, 2 runs (9 atoms): 16 s (120 k-points, 5 steps) and 17 s (288 k-points, 3 steps) on 16 vCPUs (AMD EPYC).", "r²SCAN+rVV10 single point with band energies (9 atoms, 150 k-points, bands at 204 k-points): 16 s on 16 vCPUs (AMD EPYC).", "Together these used 24 vCPU-minutes."]}}